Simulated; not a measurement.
{"series": "Wet etching by peracetic acid, as an oxidant, with 3 further water molecules: MH₃–M′H₃", "what_changes": "the elements M and M′", "about": "These values are gathered from the members' own records, and the series may have further members that aren't given here. A pair of members is compared in the methods that have both. The methods disagree on it if two put it in opposite orders, each by more than any stated margin, and it's otherwise too close to tell if one is within that margin. Signs are counted likewise. A percentage is null where the mean size is within the margin. Agreement between methods doesn't show that they're right.", "quantities": [{"quantity": "the free-energy barrier at 25 °C, in kJ/mol, as the largest rise from the separate reactants, their complex or an intermediate", "methods_and_checks": ["Each cluster is a free molecule, whose name gives the bond that breaks after a dash, or as atoms 1 and 2 of its SMILES, and one step's rate isn't a film's etch rate. The functionals' values are def2-TZVPD single points by PySCF 2.15.1, in SMD water unless another continuum is named, on B3LYP-D4's structures, which a learned potential proposed, and with B3LYP-D4's vibrations. Any CCSD(T) is Psi4 1.11's DLPNO, with MP2's correction to the basis limit and ωB97M-V's solvation. The separate reactants are the cluster alone, and the etchant with its waters, each at 1 mol/L but for water, which is pure. Every method's barrier is along the path whose top is the lowest found by ωB97M-V, though it may start from a minimum beside that path, and every method's highest free energy is on that same path, which needn't be the lowest by the other methods. These calculations missed their check against measurements. ωB97M-V's barriers are 13 kJ/mol (17%) off on average for molecules in water, and order 49 of 53 clearly different pairs rightly, but its differences are about as far off as the measured ones are large. Against films' etch rates it's 27 kJ/mol (30%) off for Si, Ge and their compounds, and 44 (54%) too low for metals' oxides. It orders only 24 of 35 clear pairs of films rightly, and wrongly makes nitride faster than silica in dilute HF, and Ge slower than Si in H₂O₂.", "In our oxidations by peroxides, ωB97M-V is on average 14 kJ/mol (about 12% of the barrier) above CCSD(T) at 100 highest saddles whose O–O is over 1.7 Å, by up to 49, but on average level with it at 292 shorter ones. So a barrier with a long O–O is probably too high, and its choice between two mechanisms with unlike O–O lengths is unreliable.", "The products' complex is the lowest oxidised form that was found, which may lie further steps beyond the last saddle."], "members": [{"member": "SiH₃–SiH₃", "note": "Oxidation in one step.", "ωB97M-V": 117.0, "PBE0-D3(BJ)": 103.9, "r²SCAN-D4": 75.4, "LC-ωPBE-D3(BJ)": 135.6, "CCSD(T)": 115.1, "ωB97M-V in C-PCM": 133.7}, {"member": "SiH₃–GeH₃", "note": "Oxidation in one step.", "ωB97M-V": 114.9, "PBE0-D3(BJ)": 100.8, "r²SCAN-D4": 73.4, "LC-ωPBE-D3(BJ)": 133.1, "ωB97M-V in C-PCM": 129.5}, {"member": "GeH₃–SiH₃", "note": "Oxidation in one step.", "ωB97M-V": 113.8, "PBE0-D3(BJ)": 100.3, "r²SCAN-D4": 72.4, "LC-ωPBE-D3(BJ)": 131.8, "ωB97M-V in C-PCM": 129.2}, {"member": "GeH₃–GeH₃", "note": "Oxidation in one step. Its record lists a doubt.", "ωB97M-V": 153.6, "PBE0-D3(BJ)": 132.7, "r²SCAN-D4": 95.5, "LC-ωPBE-D3(BJ)": 180.1, "ωB97M-V in C-PCM": 164.0}, {"member": "SiH₃–SnH₃", "note": "Oxidation in several steps.", "ωB97M-V": 101.6, "PBE0-D3(BJ)": 95.1, "LC-ωPBE-D3(BJ)": 115.2, "ωB97M-V in C-PCM": 110.4}, {"member": "GeH₃–SnH₃", "note": "Oxidation in one step. Its record lists a doubt.", "ωB97M-V": 139.0, "PBE0-D3(BJ)": 117.9, "r²SCAN-D4": 80.6, "LC-ωPBE-D3(BJ)": 163.6, "ωB97M-V in C-PCM": 148.2}]}, {"quantity": "the path's highest free energy above the separate reactants at 25 °C, in kJ/mol", "methods_and_checks": ["Each cluster is a free molecule, whose name gives the bond that breaks after a dash, or as atoms 1 and 2 of its SMILES, and one step's rate isn't a film's etch rate. The functionals' values are def2-TZVPD single points by PySCF 2.15.1, in SMD water unless another continuum is named, on B3LYP-D4's structures, which a learned potential proposed, and with B3LYP-D4's vibrations. Any CCSD(T) is Psi4 1.11's DLPNO, with MP2's correction to the basis limit and ωB97M-V's solvation. The separate reactants are the cluster alone, and the etchant with its waters, each at 1 mol/L but for water, which is pure. Every method's barrier is along the path whose top is the lowest found by ωB97M-V, though it may start from a minimum beside that path, and every method's highest free energy is on that same path, which needn't be the lowest by the other methods. These calculations missed their check against measurements. ωB97M-V's barriers are 13 kJ/mol (17%) off on average for molecules in water, and order 49 of 53 clearly different pairs rightly, but its differences are about as far off as the measured ones are large. Against films' etch rates it's 27 kJ/mol (30%) off for Si, Ge and their compounds, and 44 (54%) too low for metals' oxides. It orders only 24 of 35 clear pairs of films rightly, and wrongly makes nitride faster than silica in dilute HF, and Ge slower than Si in H₂O₂.", "In our oxidations by peroxides, ωB97M-V is on average 14 kJ/mol (about 12% of the barrier) above CCSD(T) at 100 highest saddles whose O–O is over 1.7 Å, by up to 49, but on average level with it at 292 shorter ones. So a barrier with a long O–O is probably too high, and its choice between two mechanisms with unlike O–O lengths is unreliable.", "The products' complex is the lowest oxidised form that was found, which may lie further steps beyond the last saddle."], "members": [{"member": "SiH₃–SiH₃", "ωB97M-V": 117.0, "PBE0-D3(BJ)": 103.9, "r²SCAN-D4": 75.4, "LC-ωPBE-D3(BJ)": 135.6, "CCSD(T)": 115.1, "ωB97M-V in C-PCM": 133.7}, {"member": "SiH₃–GeH₃", "ωB97M-V": 114.9, "PBE0-D3(BJ)": 100.8, "r²SCAN-D4": 73.4, "LC-ωPBE-D3(BJ)": 133.1, "ωB97M-V in C-PCM": 129.5}, {"member": "GeH₃–SiH₃", "ωB97M-V": 113.8, "PBE0-D3(BJ)": 100.3, "r²SCAN-D4": 72.4, "LC-ωPBE-D3(BJ)": 131.8, "ωB97M-V in C-PCM": 129.2}, {"member": "GeH₃–GeH₃", "ωB97M-V": 153.6, "PBE0-D3(BJ)": 132.7, "r²SCAN-D4": 95.5, "LC-ωPBE-D3(BJ)": 180.1, "ωB97M-V in C-PCM": 164.0}, {"member": "SiH₃–SnH₃", "ωB97M-V": 101.6, "PBE0-D3(BJ)": 95.1, "LC-ωPBE-D3(BJ)": 115.2, "ωB97M-V in C-PCM": 110.4}, {"member": "GeH₃–SnH₃", "ωB97M-V": 139.0, "PBE0-D3(BJ)": 117.9, "r²SCAN-D4": 80.6, "LC-ωPBE-D3(BJ)": 163.6, "ωB97M-V in C-PCM": 148.2}]}, {"quantity": "the free energy of the whole reaction with the neutral reagent, between separate molecules with no explicit water at 25 °C, in kJ/mol", "methods_and_checks": ["Each cluster is a free molecule, whose name gives the bond that breaks after a dash, or as atoms 1 and 2 of its SMILES, and one step's rate isn't a film's etch rate. The functionals' values are def2-TZVPD single points by PySCF 2.15.1, in SMD water unless another continuum is named, on B3LYP-D4's structures, which a learned potential proposed, and with B3LYP-D4's vibrations. Any CCSD(T) is Psi4 1.11's DLPNO, with MP2's correction to the basis limit and ωB97M-V's solvation. The separate reactants are the cluster alone, and the etchant with its waters, each at 1 mol/L but for water, which is pure.", "Against eight measured equilibria, ωB97M-V's net reactions are 28 kJ/mol (109%) too favourable for the four in which HF replaces a borate's OH, and 6 (47%) off on average for the rest."], "members": [{"member": "SiH₃–SiH₃", "ωB97M-V": -506.0, "PBE0-D3(BJ)": -476.6, "r²SCAN-D4": -483.1, "LC-ωPBE-D3(BJ)": -495.3, "CCSD(T)": -512.7, "ωB97M-V in C-PCM": -506.3}, {"member": "SiH₃–GeH₃", "ωB97M-V": -430.6, "PBE0-D3(BJ)": -406.8, "r²SCAN-D4": -410.4, "LC-ωPBE-D3(BJ)": -424.8, "CCSD(T)": -434.7, "ωB97M-V in C-PCM": -425.8}, {"member": "GeH₃–SiH₃", "ωB97M-V": -430.6, "PBE0-D3(BJ)": -406.8, "r²SCAN-D4": -410.4, "LC-ωPBE-D3(BJ)": -424.8, "CCSD(T)": -434.7, "ωB97M-V in C-PCM": -425.8}, {"member": "GeH₃–GeH₃", "ωB97M-V": -350.0, "PBE0-D3(BJ)": -331.4, "r²SCAN-D4": -333.1, "LC-ωPBE-D3(BJ)": -349.0, "CCSD(T)": -353.9, "ωB97M-V in C-PCM": -342.4}, {"member": "SiH₃–SnH₃", "ωB97M-V": -424.2, "PBE0-D3(BJ)": -399.9, "r²SCAN-D4": -406.8, "LC-ωPBE-D3(BJ)": -420.0, "CCSD(T)": -433.7, "ωB97M-V in C-PCM": -415.5}, {"member": "GeH₃–SnH₃", "ωB97M-V": -333.7, "PBE0-D3(BJ)": -315.0, "r²SCAN-D4": -319.8, "LC-ωPBE-D3(BJ)": -334.8, "CCSD(T)": -342.5, "ωB97M-V in C-PCM": -323.5}], "agreement": {"margin": 4.0, "all methods": {"on_each_member's_sign": {"agree": 6, "disagree": 0}, "on_each_pair's_order": {"agree": 12, "disagree": 0, "too_close_to_tell": 3}}, "PBE0-D3(BJ) against ωB97M-V": {"on_each_member's_sign": {"agree": 6, "disagree": 0}, "on_each_pair's_order": {"agree": 14, "disagree": 0, "too_close_to_tell": 1}, "mean_difference": 23.1, "mean_absolute_difference_as_percent_of_the_mean_size": 5.6, "mean_absolute_difference_in_changes_between_members_as_percent_of_their_mean_size": 6.4}, "r²SCAN-D4 against ωB97M-V": {"on_each_member's_sign": {"agree": 6, "disagree": 0}, "on_each_pair's_order": {"agree": 12, "disagree": 0, "too_close_to_tell": 3}, "mean_difference": 18.6, "mean_absolute_difference_as_percent_of_the_mean_size": 4.5, "mean_absolute_difference_in_changes_between_members_as_percent_of_their_mean_size": 5.2}, "LC-ωPBE-D3(BJ) against ωB97M-V": {"on_each_member's_sign": {"agree": 6, "disagree": 0}, "on_each_pair's_order": {"agree": 14, "disagree": 0, "too_close_to_tell": 1}, "mean_difference": 4.4, "mean_absolute_difference_as_percent_of_the_mean_size": 1.2, "mean_absolute_difference_in_changes_between_members_as_percent_of_their_mean_size": 6.8}, "CCSD(T) against ωB97M-V": {"on_each_member's_sign": {"agree": 6, "disagree": 0}, "on_each_pair's_order": {"agree": 12, "disagree": 0, "too_close_to_tell": 3}, "mean_difference": -6.18, "mean_absolute_difference_as_percent_of_the_mean_size": 1.5, "mean_absolute_difference_in_changes_between_members_as_percent_of_their_mean_size": 4.0}, "ωB97M-V in C-PCM against ωB97M-V": {"on_each_member's_sign": {"agree": 6, "disagree": 0}, "on_each_pair's_order": {"agree": 14, "disagree": 0, "too_close_to_tell": 1}, "mean_difference": 5.97, "mean_absolute_difference_as_percent_of_the_mean_size": 1.5, "mean_absolute_difference_in_changes_between_members_as_percent_of_their_mean_size": 6.0}}}]}